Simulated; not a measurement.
{"material": "amorphous SiO₂/largely crystalline HfO₂ with an oxide layer of 50% Pr and 50% Zr", "family": "dipole layers between amorphous silica and largely crystalline hafnia", "design": {"dopant": "Zr", "codopant": "Pr", "share": 50}, "added_cations_1e14_per_cm2": {"Pr": 3.63, "Zr": 3.63}, "method": "Learned potentials made this structure. NEP89 quenched the two films, and PET-MAD relaxed them, and then, with every mass set to 25 u, melted the middle of the stack at 5000 K, held it at 3200 K for 4.5 ps, cooled it to 1400 K in 9 ps and then to 100 K, and relaxed it. r²SCAN in our DFT code at 500 eV (PAW, Γ point, dipole correction) then relaxed it for up to 12 steps, towards 0.12 eV/Å. Atoms tagged 0 stayed where the potentials put them, and those tagged 2 moved as one body. The undoped stacks' and crystalline oxides' values were calculated beforehand in our DFT code, with the same PAW files. A threshold shift is the vacuum step of a blank, which is the same stack with a layer of HfO₂, less this stack's. The learned potential is poor for open 4f shells, so it melted La in place of Pr, and only the DFT relaxation tells the two apart. There Pr is trivalent, with its 4f electrons held in the core, so their levels are left out of the gap.", "check_against_measurements": "This method missed its check: for six elements, differences between mean shifts were 0.32 V off, where 0.25 was allowed and predicting no change gives 0.44. That supports a large change's direction, and not its size. The other quantities are unchecked. No measured shift was compared for Pr. No measured shift was compared for Zr.", "limits": "There is no silicon channel, gate metal or fixed charge, and the layer was put at the interface by hand. The potentials have no explicit long-range electrostatics. PET-MAD's energies favour large dipoles more than r²SCAN's do, so it probably exaggerates differences between layers. The slab's free faces can set its gap. The melt's height is fixed by an assumed volume for each oxide, which the added thickness mostly repeats.", "note": "This is one small glass. Its step scatters from glass to glass by 0.6 to 1.2 V, depending on the layer, so only the mean of many is a prediction. A state's shares are as our DFT code divides it among the atoms, and another division would give other shares.", "caution": "Some of these results are doubtful; see the notes after them.", "zero_of_the_shifts": "The blank only adds HfO₂ to HfO₂, which should shift nothing, yet its vacuum step lies 0.26 ± 0.05 V from that of the stack with no layer, for an unknown cause. So the zero of these shifts is unsure by about that much, and those from the blank were mostly more negative than the measured ones.", "threshold_shift_of_all_cells_V": {"mean": -0.477, "standard_error": 0.066, "cells": 127, "mean_from_the_stack_with_no_layer": -0.214}, "r2SCAN": {"vacuum_step_hafnia_less_silica_eV": -1.223, "slab_gap_eV": 3.809, "highest_filled_state_shares": {"Si": 0.0, "O": 0.94, "Hf": 0.02, "Zr": 0.03, "Pr": 0.01}, "lowest_empty_state_shares": {"Si": 0.0, "O": 0.43, "Hf": 0.57, "Zr": 0.0, "Pr": 0.0}, "threshold_shift_V": -0.694, "largest_force_left_eV_per_angstrom": 0.118, "dopants": {"Pr": {"effective_coordination_number": 4.71, "oxygen_bond_angstrom": 2.387, "share_of_its_oxygens_on_Si": 0.25, "share_of_its_oxygens_on_Hf": 0.5}, "Zr": {"effective_coordination_number": 5.47, "oxygen_bond_angstrom": 2.086, "share_of_its_oxygens_on_Si": 0.29, "share_of_its_oxygens_on_Hf": 0.41}}, "Si_O_Si_bridges": 44, "oxygens_on_one_Si": 8, "O_O_bonds": 0}, "structure_from_the_learned_potentials": {"cell_angstrom": [10.5, 10.5, 29.0], "elements": "Si Si O O Si O Si O O O O O Si O O O Si O O O O Si O O Si O O O O O Si O O O O O O Si O O Si O O O Si O O O O O O Si O Si O O O Si O Si Si O Si Si Si Si Si O Si O Si O O O O Hf O Hf O O Hf O O Hf Hf Hf O Hf Hf O Hf O O O O O O O O Hf Hf O O O Hf Hf O Hf O O O O O Hf O O Hf Hf O O O Hf O O O O O Hf O O O Hf Hf O O O O Hf Hf Hf O O O O Zr O Pr O Pr Zr O Zr O O Pr Pr O O O Zr O O O O O O", "tags": "1110110010101001010011110011100110001110111001110010000001111010000001102221222211111211211112222121222122122211211222111121112111222122112121211111111111111111111111", "positions_angstrom": [[1.419, 8.526, 11.753], [9.36, 7.184, 11.366], [9.416, 7.763, 9.867], [8.092, 8.083, 7.659], [0.242, 2.943, 8.958], [0.398, 9.733, 12.22], [3.524, 4.917, 7.684], [3.116, 3.634, 6.74], [1.962, 9.032, 10.284], [4.098, 6.416, 5.192], [4.142, 3.109, 11.32], [0.769, 2.7, 5.763], [10.464, 10.413, 15.489], [2.774, 8.664, 6.162], [2.64, 6.227, 7.325], [6.006, 1.331, 11.654], [5.498, 5.743, 5.825], [0.158, 4.419, 9.742], [1.29, 6.825, 5.237], [4.812, 10.078, 5.756], [4.472, 8.68, 10.238], [4.395, 4.579, 10.633], [0.469, 7.084, 11.749], [3.554, 0.591, 10.671], [6.309, 0.128, 5.951], [5.06, 5.32, 7.331], [5.802, 7.994, 12.502], [3.787, 5.663, 11.619], [3.538, 4.584, 9.25], [6.863, 2.955, 7.394], [2.055, 2.389, 6.72], [5.187, 1.981, 9.194], [8.092, 6.164, 14.189], [10.346, 6.828, 7.578], [1.585, 2.335, 8.278], [8.13, 5.674, 8.672], [9.428, 9.689, 14.416], [7.333, 0.601, 11.017], [6.132, 4.574, 13.498], [6.619, 6.899, 5.769], [0.05, 3.647, 11.211], [0.137, 2.167, 10.413], [6.866, 9.618, 10.619], [3.594, 10.123, 8.192], [2.75, 7.057, 5.932], [9.228, 3.546, 12.109], [6.05, 4.658, 10.33], [7.673, 1.443, 9.644], [6.418, 1.572, 5.191], [9.166, 7.465, 5.337], [8.527, 0.43, 12.116], [3.431, 10.082, 6.585], [10.021, 4.987, 5.826], [7.791, 7.989, 6.051], [2.642, 0.963, 6.221], [6.151, 4.342, 5.217], [6.517, 0.387, 7.536], [5.885, 8.369, 10.931], [2.507, 8.093, 12.835], [3.358, 9.732, 9.777], [4.705, 1.724, 10.73], [9.66, 3.036, 7.747], [7.206, 5.752, 10.046], [9.029, 7.041, 8.498], [10.364, 6.546, 5.967], [6.956, 3.012, 5.761], [6.589, 1.735, 8.421], [8.534, 3.008, 5.364], [9.867, 3.431, 6.172], [3.451, 7.538, 16.421], [9.369, 9.708, 12.789], [7.341, 9.453, 5.498], [5.991, 7.475, 23.802], [8.384, 9.224, 21.795], [3.184, 0.474, 23.75], [5.466, 4.194, 18.129], [5.662, 2.225, 21.991], [9.801, 0.471, 22.28], [5.991, 0.475, 23.803], [3.134, 9.226, 21.793], [0.33, 3.932, 18.608], [7.009, 3.692, 19.512], [1.586, 2.259, 18.157], [3.114, 2.168, 19.636], [8.334, 2.514, 16.245], [7.135, 9.224, 23.38], [1.606, 5.289, 17.787], [8.046, 1.948, 19.634], [4.549, 7.475, 22.276], [6.575, 6.025, 18.333], [3.158, 9.165, 19.688], [10.319, 9.831, 17.006], [5.203, 0.461, 15.95], [5.662, 5.724, 21.99], [3.133, 2.226, 21.793], [0.742, 0.471, 23.806], [3.133, 5.728, 21.794], [3.501, 1.208, 13.869], [8.432, 3.976, 23.754], [8.126, 5.522, 19.549], [1.887, 5.722, 23.381], [5.991, 3.976, 23.804], [0.412, 9.223, 21.993], [2.132, 7.474, 19.767], [7.136, 5.724, 23.381], [1.887, 2.222, 23.381], [6.786, 3.678, 16.684], [7.136, 2.224, 23.381], [0.741, 3.973, 23.809], [3.182, 3.974, 23.749], [6.623, 8.993, 18.138], [1.708, 3.93, 20.064], [8.383, 2.226, 21.796], [5.223, 7.55, 17.562], [4.118, 5.871, 18.202], [3.183, 7.475, 23.752], [9.799, 7.472, 22.281], [4.55, 3.976, 22.276], [4.241, 0.468, 20.206], [9.542, 2.399, 18.088], [9.523, 3.983, 20.196], [2.77, 5.607, 19.656], [0.411, 5.723, 21.994], [3.984, 6.279, 14.271], [4.635, 2.169, 18.276], [9.412, 5.371, 18.03], [0.411, 2.223, 21.996], [5.607, 0.397, 17.852], [4.244, 3.991, 20.051], [1.833, 0.16, 19.511], [0.743, 7.472, 23.806], [1.888, 9.221, 23.38], [9.799, 3.972, 22.282], [8.389, 7.484, 19.985], [8.432, 7.475, 23.755], [8.433, 0.473, 23.753], [7.449, 1.255, 17.66], [6.925, 8.858, 20.097], [4.551, 0.476, 22.278], [0.28, 0.685, 18.43], [5.662, 9.225, 21.99], [9.653, 0.638, 20.066], [8.383, 5.727, 21.796], [6.872, 0.373, 19.994], [8.111, 4.176, 13.641], [8.726, 8.282, 12.36], [1.574, 2.171, 13.807], [4.988, 7.894, 20.085], [5.058, 2.724, 14.769], [2.378, 5.755, 13.127], [1.216, 6.195, 14.906], [2.906, 5.635, 16.142], [4.258, 4.147, 16.438], [9.33, 4.141, 15.359], [3.606, 9.457, 14.84], [9.631, 6.362, 15.902], [1.248, 4.088, 12.191], [10.117, 1.495, 15.494], [4.115, 9.389, 17.944], [5.99, 6.578, 13.958], [2.693, 4.07, 14.369], [7.496, 2.388, 14.432], [6.469, 7.168, 10.027], [8.335, 5.895, 11.302], [6.041, 7.449, 15.74], [1.483, 10.297, 14.985]]}, "structure_after_r2SCAN": {"cell_angstrom": [10.5, 10.5, 29.0], "elements": "Si Si O O Si O Si O O O O O Si O O O Si O O O O Si O O Si O O O O O Si O O O O O O Si O O Si O O O Si O O O O O O Si O Si O O O Si O Si Si O Si Si Si Si Si O Si O Si O O O O Hf O Hf O O Hf O O Hf Hf Hf O Hf Hf O Hf O O O O O O O O Hf Hf O O O Hf Hf O Hf O O O O O Hf O O Hf Hf O O O Hf O O O O O Hf O O O Hf Hf O O O O Hf Hf Hf O O O O Zr O Pr O Pr Zr O Zr O O Pr Pr O O O Zr O O O O O O", "tags": "1110110010101001010011110011100110001110111001110010000001111010000001102221222211111211211112222121222122122211211222111121112111222122112121211111111111111111111111", "positions_angstrom": [[1.395, 8.642, 11.668], [9.36, 7.239, 11.356], [9.418, 7.783, 9.851], [8.092, 8.083, 7.659], [0.252, 2.96, 8.945], [0.353, 9.822, 12.108], [3.524, 4.917, 7.684], [3.116, 3.634, 6.74], [1.915, 9.084, 10.179], [4.098, 6.416, 5.192], [4.183, 3.158, 11.321], [0.769, 2.7, 5.763], [10.507, 10.548, 15.385], [2.774, 8.664, 6.162], [2.64, 6.227, 7.325], [5.971, 1.305, 11.632], [5.498, 5.743, 5.825], [0.212, 4.461, 9.675], [1.29, 6.825, 5.237], [4.812, 10.078, 5.756], [4.461, 8.716, 10.189], [4.415, 4.614, 10.605], [0.479, 7.169, 11.729], [3.522, 0.622, 10.661], [6.309, 0.128, 5.951], [5.06, 5.32, 7.331], [5.795, 8.255, 12.449], [3.836, 5.763, 11.529], [3.533, 4.561, 9.238], [6.863, 2.955, 7.394], [2.055, 2.389, 6.72], [5.179, 1.976, 9.183], [8.087, 6.406, 14.094], [10.346, 6.828, 7.578], [1.585, 2.335, 8.278], [8.13, 5.674, 8.672], [9.476, 9.736, 14.369], [7.321, 0.641, 10.981], [6.149, 4.837, 13.331], [6.619, 6.899, 5.769], [0.132, 3.72, 11.16], [0.166, 2.218, 10.409], [6.895, 9.676, 10.473], [3.594, 10.123, 8.192], [2.75, 7.057, 5.932], [9.337, 3.658, 12.085], [6.062, 4.667, 10.279], [7.682, 1.516, 9.639], [6.418, 1.572, 5.191], [9.166, 7.465, 5.337], [8.478, 0.485, 12.112], [3.431, 10.082, 6.585], [10.021, 4.987, 5.826], [7.791, 7.989, 6.051], [2.642, 0.963, 6.221], [6.151, 4.342, 5.217], [6.517, 0.387, 7.536], [5.892, 8.464, 10.855], [2.536, 8.283, 12.712], [3.34, 9.767, 9.757], [4.682, 1.749, 10.72], [9.66, 3.036, 7.747], [7.204, 5.774, 10.039], [9.029, 7.041, 8.498], [10.364, 6.546, 5.967], [6.956, 3.012, 5.761], [6.589, 1.735, 8.421], [8.534, 3.008, 5.364], [9.867, 3.431, 6.172], [3.478, 7.934, 16.216], [9.357, 9.777, 12.741], [7.341, 9.453, 5.498], [6.032, 7.885, 23.567], [8.424, 9.634, 21.56], [3.224, 0.884, 23.514], [5.512, 4.591, 17.92], [5.702, 2.635, 21.756], [9.841, 0.881, 22.045], [6.031, 0.886, 23.567], [3.174, 9.636, 21.558], [0.356, 4.312, 18.396], [7.05, 4.094, 19.304], [1.609, 2.65, 17.9], [3.134, 2.562, 19.394], [8.345, 2.79, 16.052], [7.175, 9.634, 23.144], [1.634, 5.673, 17.595], [8.079, 2.35, 19.428], [4.59, 7.885, 22.04], [6.599, 6.423, 18.12], [3.174, 9.571, 19.459], [10.396, 10.036, 16.923], [5.269, 0.827, 15.737], [5.702, 6.134, 21.755], [3.174, 2.636, 21.558], [0.782, 0.882, 23.57], [3.174, 6.138, 21.558], [3.477, 1.516, 13.754], [8.472, 4.386, 23.519], [8.154, 5.932, 19.324], [1.927, 6.132, 23.145], [6.031, 4.386, 23.569], [0.452, 9.634, 21.757], [2.165, 7.872, 19.54], [7.176, 6.134, 23.146], [1.927, 2.633, 23.145], [6.855, 4.013, 16.496], [7.176, 2.634, 23.146], [0.782, 4.383, 23.573], [3.222, 4.385, 23.513], [6.629, 9.408, 17.936], [1.737, 4.307, 19.847], [8.423, 2.636, 21.561], [5.234, 7.953, 17.366], [4.141, 6.268, 17.991], [3.223, 7.885, 23.516], [9.839, 7.882, 22.046], [4.59, 4.386, 22.041], [4.276, 0.87, 19.962], [9.567, 2.784, 17.87], [9.556, 4.389, 19.969], [2.79, 5.999, 19.432], [0.451, 6.133, 21.758], [4.006, 6.527, 14.122], [4.637, 2.572, 18.032], [9.449, 5.783, 17.824], [0.451, 2.633, 21.76], [5.611, 0.79, 17.64], [4.276, 4.395, 19.82], [1.858, 0.576, 19.277], [0.783, 7.883, 23.57], [1.928, 9.632, 23.144], [9.839, 4.382, 22.046], [8.412, 7.896, 19.753], [8.472, 7.885, 23.52], [8.473, 0.883, 23.518], [7.484, 1.587, 17.496], [6.958, 9.282, 19.878], [4.591, 0.886, 22.042], [0.298, 1.063, 18.197], [5.702, 9.636, 21.754], [9.701, 1.046, 19.84], [8.423, 6.137, 21.56], [6.913, 0.783, 19.838], [8.129, 4.43, 13.482], [8.711, 8.354, 12.31], [1.504, 2.466, 13.864], [5.007, 8.311, 19.858], [5.06, 3.025, 14.593], [2.399, 5.945, 13.002], [1.266, 6.531, 14.725], [2.961, 6.01, 15.984], [4.366, 4.567, 16.222], [9.417, 4.351, 15.157], [3.69, 9.784, 14.584], [9.708, 6.651, 15.686], [1.353, 4.182, 12.097], [10.104, 1.625, 15.379], [4.124, 9.794, 17.717], [6.002, 6.83, 13.866], [2.64, 4.368, 14.35], [7.494, 2.653, 14.254], [6.474, 7.192, 10.057], [8.342, 5.932, 11.307], [6.045, 7.855, 15.554], [1.508, 10.497, 14.835]]}, "notes_on_the_results": {"known_limit": "Where our DFT code holds a lanthanide's 4f shell in the core, it uses pslibrary's PAW files with an added f projector. That projector was set by agreement with VASP, so a repeat in VASP isn't wholly independent. "}, "run_times": ["melt and quench of 2 cells with the learned potential PET-MAD, 64 runs (166 atoms): 2,256 to 5,454 s each on 4 vCPUs (AMD EPYC, Intel Xeon).", "r²SCAN relaxation in our DFT code, 128 runs (166 atoms): 138 to 1,035 s each on 16 vCPUs (AMD EPYC, Intel Xeon).", "HSE06 single point in our DFT code, 4 runs (166 atoms): 427 to 1,024 s each on 16 vCPUs (AMD EPYC, Intel Xeon)."]}